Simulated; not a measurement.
{"formula": "FrOsF6", "space_group": "R-3", "property": "Mössbauer parameters", "of": {"nucleus": "189Os"}, "method": {"name": "r²SCAN", "program": "dft", "known_error": "These runs use the DFT code's usual PAW data, as the ground state did."}, "notes": ["The parameters are for atoms at rest. Velocities are for the γ ray of 36.2 keV. The coupling is eQVzz, for the ground level's tabulated quadrupole moment Q of +860 mb (Stone, IAEA, INDC(NDS)-0833, 2021).", "The hyperfine field rests on the calculated magnetic order, leaves out its orbital and dipolar parts, which can be as large, and isn't given as a value. It has hardly been tested at this nucleus, and may be several times off.", "The isomer shift is against a source of ¹⁸⁹Ir, from the density at the nucleus by a straight line that is fitted to the measured shifts of 5 sites. So few sites, none of them in an alloy, make the known error itself unsure, and three of them are complex ions, which we calculated in salts of our own choice. We haven't compared this nucleus's calculated couplings with measured ones.", "Spin–orbit coupling is left out, which can move the gradients at and beside Os. In our tests it moved some heavy elements' by next to nothing, and Bi's in Bi₂Se₃ by over half.", "The gradients are those of the magnetic state, whose order, uneven filling of the orbitals or slight distortion can give a site a gradient or an asymmetry that the structure's symmetry forbids.", "The gradient at Os depends on how its open d shell is filled, which spin–orbit coupling, left out here, can change. In our tests on four salts of Fe with nearly degenerate d orbitals, the splittings were mostly 1.6 to 3 times too large.", "The remaining notes are on the crystal's structure and ground state.", "Nearly all the compounds of Fr from which the hull is built are copies of like elements' compounds, so a missing competing phase is likelier than usual.", "With spin–orbit coupling a gap in r²SCAN is usually too narrow, so it needn't be nearer the real one than the gap without.", "The magnetic orders were compared without spin–orbit coupling, which is strong on Os, and can change which is lowest.", "r²SCAN can choose the wrong magnetic order, or give one to a crystal that really has none."], "caution": "The crystal's structure or ground state is in some doubt; see the notes after the results.", "structure": {"cell": {"a": 7.963, "c": 8.182}, "sites": [["Fr", "3a", 0, 0, 0], ["Os", "3b", 0, 0, 0.5], ["F", "18f", 0.0463, 0.2113, 0.6353]], "relaxed_in": "r²SCAN", "starting_structure": "a guess, made by putting other elements into another crystal's structure, with its cell estimated from like compounds, by learned potentials and a fit to DFT's volumes"}, "values": {"sites": {"Os": {"isomer_shift_mm_per_s": 0.22, "quadrupole_coupling_mm_per_s": -1.1, "Vzz_1e21_V_per_m2": -1.55, "asymmetry": 0, "Vzz_axis": "along c", "contact_hyperfine_field_T": null}}}, "ground_state": {"method": "r²SCAN", "program": "dft", "energy_above_hull_meV_per_atom": 0, "magnetic_order": "antiferromagnetic"}, "notes_on_the_results": {"notes": ["At Os the calculation gives a contact hyperfine field of size 134.2 T.", "By Löwdin's projections in the DFT code, Os's d orbitals hold 5.35 electrons, and dxy + dx²−y² − (dxz + dyz)/2 − dz² is +0.01, with z along the axis of Vzz. These counts move charge from anions to cations, so they compare only between sites with like neighbours, and to about 0.03 electron. A positive imbalance makes Vzz more positive, but uneven p orbitals, which aren't counted, often outweigh it.", "The remaining notes are on the crystal's structure and ground state.", "Without a U, the gap in r²SCAN of a compound with moments on an open d shell can be several times too narrow."]}, "run_times": {"this_property": ["r²SCAN single point with electric field gradients (16 atoms, 162 k-points, spin-polarised): 2.8 min on 4 vCPUs (Intel Xeon).", "r²SCAN single point (16 atoms, 162 k-points, spin-polarised): 10 s on 16 vCPUs (AMD EPYC).", "Together these used 14 vCPU-minutes."]}}